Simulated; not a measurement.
{"formula": "CaPd3Pt2", "space_group": "P6/mmm", "property": "electric field gradients and quadrupole couplings", "method": {"name": "r²SCAN", "program": "our DFT code", "known_error": "These runs use's own PAW data, which differ from the ground state's."}, "notes": ["The gradients are for atoms at rest. Vzz is the tensor's principal value of largest size. A coupling is the size of eQVzz/h, for the isotope's tabulated quadrupole moment Q (Stone, IAEA, INDC(NDS)-0833, 2021).", "Spin–orbit coupling is left out, which can move the gradients at and beside Pt. In our tests it moved some heavy elements' by next to nothing, and Bi's in Bi₂Se₃ by over half.", "We haven't compared a gradient at Pt with measurement, so the known error doesn't cover it."], "caution": "Some of these results are doubtful; see the notes after them.", "structure": {"cell": {"a": 5.328, "c": 4.39}, "sites": [["Ca", "1a", 0, 0, 0], ["Pd", "3g", 0.5, 0, 0.5], ["Pt", "2c", "1/3", "2/3", 0]], "relaxed_in": "r²SCAN", "starting_structure": "a calculated one from the Alexandria database"}, "values": {"sites": {"Ca": {"Vzz_1e21_V_per_m2": 3.57, "asymmetry": 0.0, "isotope": "43Ca", "quadrupole_coupling_size_MHz": 3.52, "highest_NQR_line_MHz": 0.755}, "Pd": {"Vzz_1e21_V_per_m2": -0.58, "asymmetry": 0.52, "isotope": "105Pd", "quadrupole_coupling_size_MHz": 9.28, "highest_NQR_line_MHz": 2.66}, "Pt": {"Vzz_1e21_V_per_m2": -2.58, "asymmetry": 0.0, "Vzz_axis": "along c"}}}, "ground_state": {"method": "r²SCAN", "program": "our DFT code", "energy_above_hull_meV_per_atom": 100, "magnetic_order": "none"}, "notes_on_the_results": {"notes": ["By Löwdin's projections in our DFT code, Pt's d orbitals hold 9.08 electrons, and dxy + dx²−y² − (dxz + dyz)/2 − dz² is +0.26, with z along the axis of Vzz. These counts move charge from anions to cations, so they compare only between sites with like neighbours, and to about 0.03 electron. A positive imbalance makes Vzz more positive, but uneven p orbitals, which aren't counted, often outweigh it.", "The gradient at Pd and Pt is what is left of large parts that cancel. In our repeats of gradients over 0.3 × 10²¹ V/m² that passed our other checks, our DFT code's and VASP's sizes differed by over a quarter at 3 of 36 sites of Pd.", "At Ca and Pd, a coarser mesh of k-points may change the gradient by up to a quarter, or by 0.04 × 10²¹ V/m² where it is small."]}, "run_times": {"this_property": ["Our DFT code, r²SCAN single point with electric field gradients (6 atoms, 4,864 k-points): 77 s on 4 vCPUs (Intel Xeon).", "Our DFT code, r²SCAN single point with electric field gradients on a coarser k-mesh as a check (6 atoms, 2,160 k-points): 27 s on 4 vCPUs (Intel Xeon).", "Our DFT code, r²SCAN single point (6 atoms, 1,100 k-points): 13 s on 4 vCPUs (AMD EPYC).", "Together these used 7.8 vCPU-minutes."]}}